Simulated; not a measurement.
{"guest": "Ga", "face": "NiSi₂(111)", "about": "Ga in place of Ni, from the face inwards. That bears on whether it gathers at the face of a growing film of NiSi2, or is buried in it. The face was cut from the crystal with a = 5.44 Å, with Si outermost.", "method": "Plane-wave PAW DFT in VASP 6.6.1, with its usual datasets at 450 eV. rev-vdW-DF2 made the structures, from the proposals of the learned potential PET-MAD. RPBE, BEEF-vdW and r²SCAN+rVV10 are single points on those, with all lengths scaled to each one's own lattice. The face is an ideal one, in a small cell with no other defect, and energies are electronic unless they say otherwise. The slab is Ni16Si32, 10.9 Å thick with its lowest 16 atoms held, in a cell of 0.51 nm² by 24.5 Å. Its k-mesh is 3×3 for structures and 5×5 for energies, which are extrapolated from a Gaussian smearing of 0.2 eV, and have a dipole correction. The slab's runs have no spin, and each state was tested for a magnet from one start in rev-vdW-DF2. Against rev-vdW-DF2's, lengths are +0.8% in RPBE, +0.3% in BEEF-vdW, -1.0% in r²SCAN+rVV10. The guest is counted from GaH3 less 3/2 H2, in the gas, and the atom that it replaces from ferromagnetic solid Ni, which needn't be in equilibrium with this compound.", "search": "One Ni atom was replaced in each of 2 of its planes. At each site, PET-MAD relaxed 32 starts up to 1.5 Å off the site, and DFT the lowest one or two that stayed within 2.4 Å of it and left the other atoms on theirs. Any structure in which whole planes of the film had slid was set aside, even if lower, since these values are for the unfaulted film. The guest may be lower between the atoms, on top of the face, or where a neighbour has filled the site, none of which is sought here, and nor is any barrier.", "known_errors": ["Our check against measurements, mostly quoted ones, had only lone atoms in pure metals, with no halogen and only two on a lattice site. It added the interstitials' zero-point energies. For the deepest H's energy against the enthalpy of solution in the bulk, in 14 cases (H), rev-vdW-DF2 was off by a mean 0.11 eV (24% of their mean size), and by 21% in the changes between them, which met our mark. The first figure is 42% in RPBE, 52% in BEEF-vdW and 23% in r²SCAN+rVV10. For the face's state against the deepest, beside the enthalpy of segregation, in 15 cases (C, S, Si and H), rev-vdW-DF2 was off by a mean 0.29 eV (23% of their mean size), and by 56% in the changes between them, which missed our mark. The first figure is 25% in RPBE, 25% in BEEF-vdW and 30% in r²SCAN+rVV10. Those on a lattice site were off by 0.70 eV (50%) and 0.75 eV (79%), against measurements that we had marked beforehand as weak.", "In random samples, the differences between a case's states and tops moved by a mean 0.01 eV (1% of their mean size) and at most 0.10 eV, in 174 cases, with two more k-points each way in rev-vdW-DF2. Lone atoms' formation energies then moved by a mean 0.01 eV (1% of their mean size) and at most 0.14 eV, in 171 cases. The Bader charges' grid wasn't tested.", "Our DFT code, a second code with its own datasets, differed on the energies between states and tops by a mean 0.02 eV (1% of their mean size) and at most 0.14 eV, in 122 cases, and in r²SCAN+rVV10 by a mean 0.02 eV (1% of their mean size) and at most 0.15 eV, in 122 cases. It didn't repeat the formation energies.", "On lattice sites, a larger slab moved those differences in rev-vdW-DF2 by a mean 0.11 eV (13% of their mean size) and at most 0.53 eV, in 18 cases, and the formation energies by a mean 0.09 eV (5% of their mean size) and at most 0.59 eV, in 20 cases.", "Between the atoms, a larger slab moved those differences in rev-vdW-DF2 by a mean 0.08 eV (4% of their mean size) and at most 0.37 eV, in 9 cases, and the formation energies by a mean 0.05 eV (4% of their mean size) and at most 0.20 eV, in 9 cases.", "With three times the starts, on the same potential, 1 of 119 states and 1 of 15 tops were new or over 0.05 eV lower."], "sites": [{"site_under_the_outermost_atoms_Å": 0.7, "the_guest_lies": "beside or over the vacancy, rather than in it", "formation_energy_eV": {"rev-vdW-DF2": 0.28, "RPBE": 0.65, "BEEF-vdW": 0.39, "r²SCAN+rVV10": 0.54, "range": "0.37 eV, 80% of their mean size", "signs": "agree"}, "energy_over_that_at_3.8_Å_eV": {"rev-vdW-DF2": -1.47, "RPBE": -1.37, "BEEF-vdW": -1.49, "r²SCAN+rVV10": -1.7, "range": "0.33 eV, 22% of their mean size", "signs": "agree"}, "in_rev-vdW-DF2": {"move_off_the_site_Å": 1.66, "height_over_the_clean_face's_outermost_atoms_Å": 0.94, "nearest_neighbours_Å": {"Si": [2.48, 2.48, 2.48]}, "bader_charge_e": 0.24, "largest_move_of_a_film_atom_Å": 0.16, "it_and_its_neighbours_Å": "Ga 0.00 0.00 0.94; Si 0.04 2.32 0.07; Si 1.99 -1.19 0.07; Si -2.03 -1.13 0.07"}}, {"site_under_the_outermost_atoms_Å": 3.8, "the_guest_lies": "in the site", "formation_energy_eV": {"rev-vdW-DF2": 1.75, "RPBE": 2.03, "BEEF-vdW": 1.88, "r²SCAN+rVV10": 2.24, "range": "0.49 eV, 25% of their mean size", "signs": "agree"}, "in_rev-vdW-DF2": {"move_off_the_site_Å": 0.13, "height_over_the_clean_face's_outermost_atoms_Å": -3.68, "nearest_neighbours_Å": {"Si": [2.5, 2.5, 2.5, 2.51, 2.51, 2.51, 2.55, 2.56]}, "bader_charge_e": -0.1, "largest_move_of_a_film_atom_Å": 0.32, "it_and_its_neighbours_Å": "Ga 0.00 0.00 -3.68; Si -2.04 -1.18 -2.86; Si 2.04 -1.18 -2.85; Si 0.00 2.36 -2.85; Si -2.02 1.17 -4.61; Si 2.02 1.17 -4.61; Si 0.00 -2.33 -4.61; Si 0.00 0.00 -6.23; Si 0.00 0.00 -1.12"}}], "run_times": ["rev-vdW-DF2 single points on a crystal at several volumes in VASP, 2 runs (1 to 3 atoms): 356 to 471 s each on 16 vCPUs (AMD EPYC).", "RPBE single points on a crystal at several volumes in VASP, 2 runs (1 to 3 atoms): 41 to 51 s each on 16 vCPUs (AMD EPYC).", "BEEF-vdW single points on a crystal at several volumes in VASP, 2 runs (1 to 3 atoms): 380 to 430 s each on 16 vCPUs (AMD EPYC).", "r²SCAN+rVV10 single points on a crystal at several volumes in VASP, 2 runs (1 to 3 atoms): 106 to 172 s each on 16 vCPUs (AMD EPYC).", "a search with the learned potential PET-MAD, 3 runs (48 atoms): 31 to 64 s each on 16 vCPUs (AMD EPYC, Intel Xeon).", "rev-vdW-DF2 relaxation of a slab in VASP, with the learned potential PET-MAD choosing the steps, 4 runs (48 atoms): 320 to 368 s each on 16 vCPUs (AMD EPYC).", "rev-vdW-DF2 single point on a slab in VASP, with Bader's charges by critic2, 3 runs (48 atoms): 316 to 553 s each on 16 vCPUs (AMD EPYC, Intel Xeon).", "RPBE, BEEF-vdW and r²SCAN+rVV10 single points on a slab in VASP, 3 runs (48 atoms): 1,454 to 2,354 s each on 16 vCPUs (AMD EPYC).", "rev-vdW-DF2 test for spin in VASP, 3 runs (48 atoms): 600 to 814 s each on 16 vCPUs (AMD EPYC, Intel Xeon).", "rev-vdW-DF2 relaxation of a molecule, and its single points in four functionals, in VASP, 2 runs (2 to 4 atoms): 132 to 321 s each on 16 vCPUs (AMD EPYC)."]}